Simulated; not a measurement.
{"series": "the step X–H + H₂O → X–OH + H₂ (X is the site's own atom), at the dangling bonds in a stack of SiO₂ on relaxed Si₀.₂₅Ge₀.₇₅(001)", "what_changes": "the site", "about": "These values are gathered from the members' own records, and the series may have further members that aren't given here. A pair of members is compared in the methods that have both. The methods disagree on it if two put it in opposite orders, each by more than any stated margin, and it's otherwise too close to tell if one is within that margin. Signs are counted likewise. A percentage is null where the mean size is within the margin. Agreement between methods doesn't show that they're right.", "quantities": [{"quantity": "the barrier from the start, in eV", "methods_and_checks": ["Plane-wave PAW DFT, with waves that fade out about a cutoff of 510 eV and end at 561, the one k-point (¼, ¼, ¼) and 0.01 eV of Gaussian smearing. A learned potential proposed each route, and r²SCAN and HSE06 each relaxed its ends and its elastic band, unless a member's note says otherwise. The other hybrids are single points on HSE06's path, and the other functionals on r²SCAN's. Each member has its own lowest route, so the partner atoms can differ, as well as what the series changes. A route has a start and an end. Each is this route's own local minimum, with the reactants or the products side by side, and their lowest form can lie well under it. Against 10 measured activation energies of H₂'s reaction with dangling bonds and of the H's loss, with zero-point terms, HSE06 was 0.35 eV off on average (16% of their size). That missed our marks, but beat predicting no change between like cases. The others' mean misses were: HISS 0.36 eV (17%), r²SCAN 0.39 eV (18%). At the Si and Ge of a channel, its barriers counted from H₂ in the gas were on average 0.33 eV too low (21%), and its energies to free an H atom 0.48 eV too high (18%). Some of the measured barriers count from H₂ dissolved in the oxide, which could move that first error by 0.1 eV (6%) either way. Those are all in Si, SiGe, SiC or SiO₂, and no other material's, passivant's or step's energy was checked. On SiO₂ on relaxed Si₀.₂₅Ge₀.₇₅(001): The alloy's order has two planes of pure Ge and two of half Ge in turn, which a trend with depth will follow."], "members": [{"member": "a dangling bond on Ge, backed by two Ge and one Si, at H109, 0.5 Å into the Si₀.₂₅Ge₀.₇₅ from interface 2, relaxed Si₀.₂₅Ge₀.₇₅(001) under SiO₂", "note": "In r²SCAN another route's end, with the products placed otherwise, lies 0.62 eV under this one's, so the barrier from there is that much higher.", "HSE06": 1.99, "HISS": 2.2, "r²SCAN": 2.08, "r²SCAN+rVV10": 2.07, "RPBE": 1.99}, {"member": "a dangling bond on Ge, backed by two Si and one Ge, at H106, 0.9 Å into the Si₀.₂₅Ge₀.₇₅ from interface 1, relaxed Si₀.₂₅Ge₀.₇₅(001) under SiO₂", "note": "In r²SCAN the program warned that an end may lie above its minimum, which would make the barrier from it too low. In r²SCAN another route's start, with the reactants placed otherwise, lies 0.12 eV under this one's, so the barrier from there is that much higher. In r²SCAN another route's end, with the products placed otherwise, lies 0.76 eV under this one's, so the barrier from there is that much higher.", "HSE06": 1.85, "HISS": 2.12, "r²SCAN": 1.81, "r²SCAN+rVV10": 1.78, "RPBE": 1.58}], "agreement": {"margin": 0.05, "all methods": {"on_each_member's_sign": {"agree": 2, "disagree": 0}, "on_each_pair's_order": {"agree": 1, "disagree": 0}}, "HISS against HSE06": {"on_each_member's_sign": {"agree": 2, "disagree": 0}, "on_each_pair's_order": {"agree": 1, "disagree": 0}, "mean_difference": 0.24, "mean_absolute_difference_as_percent_of_the_mean_size": 12.5, "mean_absolute_difference_in_changes_between_members_as_percent_of_their_mean_size": 42.9}, "r²SCAN against HSE06": {"on_each_member's_sign": {"agree": 2, "disagree": 0}, "on_each_pair's_order": {"agree": 1, "disagree": 0}, "mean_difference": 0.025, "mean_absolute_difference_as_percent_of_the_mean_size": 3.4, "mean_absolute_difference_in_changes_between_members_as_percent_of_their_mean_size": 92.9}, "r²SCAN+rVV10 against HSE06": {"on_each_member's_sign": {"agree": 2, "disagree": 0}, "on_each_pair's_order": {"agree": 1, "disagree": 0}, "mean_difference": 0.005, "mean_absolute_difference_as_percent_of_the_mean_size": 3.9, "mean_absolute_difference_in_changes_between_members_as_percent_of_their_mean_size": 107.1}, "RPBE against HSE06": {"on_each_member's_sign": {"agree": 2, "disagree": 0}, "on_each_pair's_order": {"agree": 1, "disagree": 0}, "mean_difference": -0.135, "mean_absolute_difference_as_percent_of_the_mean_size": 7.0, "mean_absolute_difference_in_changes_between_members_as_percent_of_their_mean_size": 192.9}}}, {"quantity": "the reverse barrier, in eV", "methods_and_checks": ["Plane-wave PAW DFT, with waves that fade out about a cutoff of 510 eV and end at 561, the one k-point (¼, ¼, ¼) and 0.01 eV of Gaussian smearing. A learned potential proposed each route, and r²SCAN and HSE06 each relaxed its ends and its elastic band, unless a member's note says otherwise. The other hybrids are single points on HSE06's path, and the other functionals on r²SCAN's. Each member has its own lowest route, so the partner atoms can differ, as well as what the series changes. A route has a start and an end. Each is this route's own local minimum, with the reactants or the products side by side, and their lowest form can lie well under it. Against 10 measured activation energies of H₂'s reaction with dangling bonds and of the H's loss, with zero-point terms, HSE06 was 0.35 eV off on average (16% of their size). That missed our marks, but beat predicting no change between like cases. The others' mean misses were: HISS 0.36 eV (17%), r²SCAN 0.39 eV (18%). At the Si and Ge of a channel, its barriers counted from H₂ in the gas were on average 0.33 eV too low (21%), and its energies to free an H atom 0.48 eV too high (18%). Some of the measured barriers count from H₂ dissolved in the oxide, which could move that first error by 0.1 eV (6%) either way. Those are all in Si, SiGe, SiC or SiO₂, and no other material's, passivant's or step's energy was checked. On SiO₂ on relaxed Si₀.₂₅Ge₀.₇₅(001): The alloy's order has two planes of pure Ge and two of half Ge in turn, which a trend with depth will follow."], "members": [{"member": "a dangling bond on Ge, backed by two Ge and one Si, at H109, 0.5 Å into the Si₀.₂₅Ge₀.₇₅ from interface 2, relaxed Si₀.₂₅Ge₀.₇₅(001) under SiO₂", "note": "In r²SCAN another route's end, with the products placed otherwise, lies 0.62 eV under this one's, so the barrier from there is that much higher.", "HSE06": 0.95, "HISS": 1.1, "r²SCAN": 1.05, "r²SCAN+rVV10": 1.03, "RPBE": 0.98}, {"member": "a dangling bond on Ge, backed by two Si and one Ge, at H106, 0.9 Å into the Si₀.₂₅Ge₀.₇₅ from interface 1, relaxed Si₀.₂₅Ge₀.₇₅(001) under SiO₂", "note": "In r²SCAN the program warned that an end may lie above its minimum, which would make the barrier from it too low. In r²SCAN another route's start, with the reactants placed otherwise, lies 0.12 eV under this one's, so the barrier from there is that much higher. In r²SCAN another route's end, with the products placed otherwise, lies 0.76 eV under this one's, so the barrier from there is that much higher.", "HSE06": 0.95, "HISS": 1.17, "r²SCAN": 0.97, "r²SCAN+rVV10": 0.95, "RPBE": 0.74}], "agreement": {"margin": 0.05, "all methods": {"on_each_member's_sign": {"agree": 2, "disagree": 0}, "on_each_pair's_order": {"agree": 0, "disagree": 1}}, "HISS against HSE06": {"on_each_member's_sign": {"agree": 2, "disagree": 0}, "on_each_pair's_order": {"agree": 0, "disagree": 0, "too_close_to_tell": 1}, "mean_difference": 0.185, "mean_absolute_difference_as_percent_of_the_mean_size": 19.5, "mean_absolute_difference_in_changes_between_members_as_percent_of_their_mean_size": null}, "r²SCAN against HSE06": {"on_each_member's_sign": {"agree": 2, "disagree": 0}, "on_each_pair's_order": {"agree": 0, "disagree": 0, "too_close_to_tell": 1}, "mean_difference": 0.06, "mean_absolute_difference_as_percent_of_the_mean_size": 6.3, "mean_absolute_difference_in_changes_between_members_as_percent_of_their_mean_size": null}, "r²SCAN+rVV10 against HSE06": {"on_each_member's_sign": {"agree": 2, "disagree": 0}, "on_each_pair's_order": {"agree": 0, "disagree": 0, "too_close_to_tell": 1}, "mean_difference": 0.04, "mean_absolute_difference_as_percent_of_the_mean_size": 4.2, "mean_absolute_difference_in_changes_between_members_as_percent_of_their_mean_size": null}, "RPBE against HSE06": {"on_each_member's_sign": {"agree": 2, "disagree": 0}, "on_each_pair's_order": {"agree": 0, "disagree": 0, "too_close_to_tell": 1}, "mean_difference": -0.09, "mean_absolute_difference_as_percent_of_the_mean_size": 12.6, "mean_absolute_difference_in_changes_between_members_as_percent_of_their_mean_size": null}}}, {"quantity": "the reaction energy, in eV", "methods_and_checks": ["Plane-wave PAW DFT, with waves that fade out about a cutoff of 510 eV and end at 561, the one k-point (¼, ¼, ¼) and 0.01 eV of Gaussian smearing. A learned potential proposed each route, and r²SCAN and HSE06 each relaxed its ends and its elastic band, unless a member's note says otherwise. The other hybrids are single points on HSE06's path, and the other functionals on r²SCAN's. Each member has its own lowest route, so the partner atoms can differ, as well as what the series changes. A route has a start and an end. Each is this route's own local minimum, with the reactants or the products side by side, and their lowest form can lie well under it. Against 10 measured activation energies of H₂'s reaction with dangling bonds and of the H's loss, with zero-point terms, HSE06 was 0.35 eV off on average (16% of their size). That missed our marks, but beat predicting no change between like cases. The others' mean misses were: HISS 0.36 eV (17%), r²SCAN 0.39 eV (18%). At the Si and Ge of a channel, its barriers counted from H₂ in the gas were on average 0.33 eV too low (21%), and its energies to free an H atom 0.48 eV too high (18%). Some of the measured barriers count from H₂ dissolved in the oxide, which could move that first error by 0.1 eV (6%) either way. Those are all in Si, SiGe, SiC or SiO₂, and no other material's, passivant's or step's energy was checked. On SiO₂ on relaxed Si₀.₂₅Ge₀.₇₅(001): The alloy's order has two planes of pure Ge and two of half Ge in turn, which a trend with depth will follow."], "members": [{"member": "a dangling bond on Ge, backed by two Ge and one Si, at H109, 0.5 Å into the Si₀.₂₅Ge₀.₇₅ from interface 2, relaxed Si₀.₂₅Ge₀.₇₅(001) under SiO₂", "note": "In r²SCAN another route's end, with the products placed otherwise, lies 0.62 eV under this one's, so the barrier from there is that much higher.", "HSE06": 1.04, "HISS": 1.1, "r²SCAN": 1.03, "r²SCAN+rVV10": 1.04, "RPBE": 1.0}, {"member": "a dangling bond on Ge, backed by two Si and one Ge, at H106, 0.9 Å into the Si₀.₂₅Ge₀.₇₅ from interface 1, relaxed Si₀.₂₅Ge₀.₇₅(001) under SiO₂", "note": "In r²SCAN the program warned that an end may lie above its minimum, which would make the barrier from it too low. In r²SCAN another route's start, with the reactants placed otherwise, lies 0.12 eV under this one's, so the barrier from there is that much higher. In r²SCAN another route's end, with the products placed otherwise, lies 0.76 eV under this one's, so the barrier from there is that much higher.", "HSE06": 0.9, "HISS": 0.95, "r²SCAN": 0.84, "r²SCAN+rVV10": 0.83, "RPBE": 0.83}], "agreement": {"margin": 0.05, "all methods": {"on_each_member's_sign": {"agree": 2, "disagree": 0}, "on_each_pair's_order": {"agree": 1, "disagree": 0}}, "HISS against HSE06": {"on_each_member's_sign": {"agree": 2, "disagree": 0}, "on_each_pair's_order": {"agree": 1, "disagree": 0}, "mean_difference": 0.055, "mean_absolute_difference_as_percent_of_the_mean_size": 5.7, "mean_absolute_difference_in_changes_between_members_as_percent_of_their_mean_size": 7.1}, "r²SCAN against HSE06": {"on_each_member's_sign": {"agree": 2, "disagree": 0}, "on_each_pair's_order": {"agree": 1, "disagree": 0}, "mean_difference": -0.035, "mean_absolute_difference_as_percent_of_the_mean_size": 3.6, "mean_absolute_difference_in_changes_between_members_as_percent_of_their_mean_size": 35.7}, "r²SCAN+rVV10 against HSE06": {"on_each_member's_sign": {"agree": 2, "disagree": 0}, "on_each_pair's_order": {"agree": 1, "disagree": 0}, "mean_difference": -0.035, "mean_absolute_difference_as_percent_of_the_mean_size": 3.6, "mean_absolute_difference_in_changes_between_members_as_percent_of_their_mean_size": 50.0}, "RPBE against HSE06": {"on_each_member's_sign": {"agree": 2, "disagree": 0}, "on_each_pair's_order": {"agree": 1, "disagree": 0}, "mean_difference": -0.055, "mean_absolute_difference_as_percent_of_the_mean_size": 5.7, "mean_absolute_difference_in_changes_between_members_as_percent_of_their_mean_size": 21.4}}}, {"quantity": "the top's height over the separated reactants, with the site neutral, any molecule in the gas and any carrier at the band edge of Si₀.₂₅Ge₀.₇₅, in eV", "methods_and_checks": ["Plane-wave PAW DFT, with waves that fade out about a cutoff of 510 eV and end at 561, the one k-point (¼, ¼, ¼) and 0.01 eV of Gaussian smearing. A learned potential proposed each route, and r²SCAN and HSE06 each relaxed its ends and its elastic band, unless a member's note says otherwise. The other hybrids are single points on HSE06's path, and the other functionals on r²SCAN's. Each member has its own lowest route, so the partner atoms can differ, as well as what the series changes. A route has a start and an end. Each is this route's own local minimum, with the reactants or the products side by side, and their lowest form can lie well under it. Against 10 measured activation energies of H₂'s reaction with dangling bonds and of the H's loss, with zero-point terms, HSE06 was 0.35 eV off on average (16% of their size). That missed our marks, but beat predicting no change between like cases. The others' mean misses were: HISS 0.36 eV (17%), r²SCAN 0.39 eV (18%). At the Si and Ge of a channel, its barriers counted from H₂ in the gas were on average 0.33 eV too low (21%), and its energies to free an H atom 0.48 eV too high (18%). Some of the measured barriers count from H₂ dissolved in the oxide, which could move that first error by 0.1 eV (6%) either way. Those are all in Si, SiGe, SiC or SiO₂, and no other material's, passivant's or step's energy was checked. On SiO₂ on relaxed Si₀.₂₅Ge₀.₇₅(001): The alloy's order has two planes of pure Ge and two of half Ge in turn, which a trend with depth will follow."], "members": [{"member": "a dangling bond on Ge, backed by two Ge and one Si, at H109, 0.5 Å into the Si₀.₂₅Ge₀.₇₅ from interface 2, relaxed Si₀.₂₅Ge₀.₇₅(001) under SiO₂", "note": "In r²SCAN another route's end, with the products placed otherwise, lies 0.62 eV under this one's, so the barrier from there is that much higher.", "HSE06": 1.94, "HISS": 2.09, "r²SCAN": 1.79, "r²SCAN+rVV10": 1.58, "RPBE": 2.3}, {"member": "a dangling bond on Ge, backed by two Si and one Ge, at H106, 0.9 Å into the Si₀.₂₅Ge₀.₇₅ from interface 1, relaxed Si₀.₂₅Ge₀.₇₅(001) under SiO₂", "note": "In r²SCAN the program warned that an end may lie above its minimum, which would make the barrier from it too low. In r²SCAN another route's start, with the reactants placed otherwise, lies 0.12 eV under this one's, so the barrier from there is that much higher. In r²SCAN another route's end, with the products placed otherwise, lies 0.76 eV under this one's, so the barrier from there is that much higher.", "HSE06": 1.85, "HISS": 2.06, "r²SCAN": 1.62, "r²SCAN+rVV10": 1.39, "RPBE": 1.95}], "agreement": {"margin": 0.05, "all methods": {"on_each_member's_sign": {"agree": 2, "disagree": 0}, "on_each_pair's_order": {"agree": 0, "disagree": 0, "too_close_to_tell": 1}}, "HISS against HSE06": {"on_each_member's_sign": {"agree": 2, "disagree": 0}, "on_each_pair's_order": {"agree": 0, "disagree": 0, "too_close_to_tell": 1}, "mean_difference": 0.18, "mean_absolute_difference_as_percent_of_the_mean_size": 9.5, "mean_absolute_difference_in_changes_between_members_as_percent_of_their_mean_size": 66.7}, "r²SCAN against HSE06": {"on_each_member's_sign": {"agree": 2, "disagree": 0}, "on_each_pair's_order": {"agree": 1, "disagree": 0}, "mean_difference": -0.19, "mean_absolute_difference_as_percent_of_the_mean_size": 10.0, "mean_absolute_difference_in_changes_between_members_as_percent_of_their_mean_size": 88.9}, "r²SCAN+rVV10 against HSE06": {"on_each_member's_sign": {"agree": 2, "disagree": 0}, "on_each_pair's_order": {"agree": 1, "disagree": 0}, "mean_difference": -0.41, "mean_absolute_difference_as_percent_of_the_mean_size": 21.6, "mean_absolute_difference_in_changes_between_members_as_percent_of_their_mean_size": 111.1}, "RPBE against HSE06": {"on_each_member's_sign": {"agree": 2, "disagree": 0}, "on_each_pair's_order": {"agree": 1, "disagree": 0}, "mean_difference": 0.23, "mean_absolute_difference_as_percent_of_the_mean_size": 12.1, "mean_absolute_difference_in_changes_between_members_as_percent_of_their_mean_size": 288.9}}}]}